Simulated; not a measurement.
{"formula": "Sr2NiTeO6", "space_group": "C2/m", "property": "refractive index and optical absorption", "method": {"name": "r²SCAN+U by independent particles, moved to HSE06's gap, without excitons, local fields, phonons or spin–orbit coupling", "program": "dft", "known_error": "We have no test on magnets, and in our tests on 54 other crystals with direct gaps over 1.2 eV, it missed the refractive index measured below the gap by 3% on average."}, "notes": ["In a magnet one shift for all transitions is crude, and those within an ion's own shell, which colour many such crystals, are missing. If p, d or f levels of Te form a band edge, spin–orbit coupling mixes them, which can brighten a weak or forbidden transition, though not one that parity forbids, and can shrink the spread between polarisations.", "The onsets share the error of HSE06's gap. In our tests on 44 magnetic insulators of 3d metals, HSE06 missed the measured gap, mostly an edge of absorption, by 0.7 eV on average, and was usually too wide.", "The remaining notes are on the crystal's structure and ground state.", "In our tests on oxides of divalent Mn or Ni, the gap in r²SCAN with a U was mostly too narrow, by up to 1.8 eV.", "r²SCAN+U can choose the wrong magnetic order, or give one to a crystal that really has none."], "structure": {"cell": {"a": 9.681, "b": 5.584, "c": 5.648, "beta": 125.54}, "sites": [["Sr", "4i", 0.2503, 0, 0.7475], ["Ni", "2a", 0, 0, 0], ["Te", "2d", 0, 0.5, 0.5], ["O", "4i", 0.2596, 0, 0.2026], ["O", "8j", 0.0303, 0.258, 0.2915]], "relaxed_in": "r²SCAN+U (U = 2.4 eV on Ni)", "starting_structure": "a calculated one from the Materials Project"}, "values": {"refractive_index_at_long_wavelengths": 1.95, "electronic_permittivity": 3.79, "refractive_index_at_589_nm": 1.99, "refractive_index_at_589_nm_by_polarisation": {"nearly perpendicular to the bc plane": 1.98, "at 13° from b": 1.98, "at 13° from c": 2.0}, "birefringence_at_long_wavelengths": 0.015, "birefringence_at_589_nm": 0.016, "abbe_number": 33, "onset_of_direct_absorption_at_1_per_μm_eV": 4.37, "onset_above_band_gap_eV": 0.55, "onset_of_direct_absorption_at_10_per_μm_eV": 4.77, "direct_absorption_at_589_nm_per_μm": 0, "efficiency_of_an_ideal_solar_cell_0.5_μm_thick_by_direct_absorption_percent": 0.0}, "measured": ["The measured optical gap is 3.97 eV, at room temperature, by diffuse reflectance, on a powder, taken here to be of the form with space group C2/m (Zaraq et al., Dalton Transactions, 2022).", "Another published value of the optical gap is 3.71 eV, from a Tauc plot for direct transitions, at 298 K, by diffuse reflectance, on a powder, taken here to be of the form with space group C2/m (Alias et al., 2021).", "A measured optical gap includes the effect of vibrations, which usually narrow it, by as much as 1 eV in the widest gaps. The exciton's binding lowers it too, and only some calculations include that. It can lie above a calculated one where the gap is indirect or forbidden, or where it is read from a Tauc plot, which depends on the kind of transition that is assumed."], "ground_state": {"method": "r²SCAN+U", "program": "dft", "energy_above_hull_meV_per_atom": 0, "magnetic_order": "antiferromagnetic"}, "notes_on_the_results": {"notes": ["Every transition is moved up by 0.86 eV, which makes the least direct gap 3.82 eV, as in HSE06. That is also its band gap.", "The transition across r²SCAN+U's least direct gap is forbidden or nearly so: its Kane energy 2|p|²/m is under 0.01 eV. The first transition at that point whose mean Kane energy is 1 eV or more lies 0.80 eV higher.", "Direct absorption that is under 1 per μm, but can still matter in a thick piece, begins at the least direct gap of 3.82 eV.", "Some polarisation reaches 1 per μm at 4.34 eV, and at 4.42 eV all of them do, a spread of 0.08 eV.", "Up to 11 eV, the mean ε₂, smoothed, has peaks of 2.6 at 5.4 eV and 5.4 at 9.8 eV."]}, "run_times": {"this_property": ["HSE06 single point with band energies (20 atoms, 36 k-points, bands at 4 k-points, spin-polarised): 5.3 min on 16 vCPUs (AMD EPYC).", "r²SCAN+U single point with independent-particle optics, 2 runs (20 atoms, 192 k-points, spin-polarised): 56 s (1 k-point for the optics, 61 empty bands) and 22 min (86 empty bands) on 16 vCPUs (AMD EPYC).", "Together these used 7.4 vCPU-hours."]}}